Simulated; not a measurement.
{"formula": "Rb2PoBr2Cl4", "space_group": "I4/m", "property": "refractive index and optical absorption", "method": {"name": "r²SCAN with spin–orbit coupling, by independent particles, with the shift that would give HSE06's gap without the coupling, and without excitons, local fields or phonons", "program": "dft", "known_error": "In our tests it missed 15 measured gaps of compounds of Tl, Pb or Bi by 0.4 eV on average, mostly too low, and eight refractive indices were 4% too high."}, "notes": ["Each transition is smeared by 0.1 eV, which limits how well an onset is placed.", "The remaining notes are on the crystal's structure and ground state.", "Nearly all the compounds of Po from which the hull is built are copies of like elements' compounds, so a missing competing phase is likelier than usual.", "Without spin–orbit coupling, the gap in r²SCAN+rVV10 of a compound of Pb, Bi or Po can be far wider than the real one, as it is in PbTe and Bi₂Te₃.", "With spin–orbit coupling a gap in r²SCAN+rVV10 is usually too narrow, so it needn't be nearer the real one than the gap without."], "values": {"refractive_index_at_long_wavelengths": 2.01, "electronic_permittivity": 4.04, "refractive_index_at_589_nm": 2.17, "refractive_index_at_589_nm_by_polarisation": {"across c": 2.09, "along c": 2.34}, "birefringence_at_long_wavelengths": 0.158, "birefringence_at_589_nm": 0.259, "abbe_number": 5.9, "onset_of_direct_absorption_at_1_per_μm_eV": 3.03, "onset_above_band_gap_eV": 0.37, "onset_of_direct_absorption_at_10_per_μm_eV": 3.03, "direct_absorption_at_589_nm_per_μm": 0, "efficiency_of_an_ideal_solar_cell_0.5_μm_thick_by_direct_absorption_percent": 3.6}, "structure": {"cell": {"a": 7.284, "c": 10.787}, "sites": [["Rb", "4d", 0, 0.5, 0.25], ["Po", "2a", 0, 0, 0], ["Br", "4e", 0, 0, 0.2563], ["Cl", "8h", 0.2018, 0.2955, 0]], "relaxed_in": "r²SCAN+rVV10", "starting_structure": "a guess, made by putting other elements into another crystal's structure, with its cell estimated from like compounds, by learned potentials and a fit to DFT's volumes"}, "ground_state": {"method": "r²SCAN+rVV10", "program": "dft", "energy_above_hull_meV_per_atom": 0, "magnetic_order": "none"}, "notes_on_the_results": {"notes": ["Every transition is moved up by 0.47 eV, which without the coupling would make the least direct gap 4.00 eV, as in HSE06. The coupling narrows r²SCAN's least direct gap by 0.97 eV, to 2.56 eV, which the shift makes 3.03 eV. It narrows r²SCAN's band gap by 0.99 eV, and the same change turns the 3.65 eV in HSE06 into 2.66 eV.", "Up to 10 eV, the mean ε₂, smoothed by 0.1 eV, has peaks of 6.3 at 3.2 eV, 2.9 at 4.3 eV, 4.8 at 5.0 eV and 3.1 at 6.2 eV.", "Sunlight (AM1.5G) offers 4.4 mA/cm² above the band gap of 2.66 eV, of which a film 500 nm thick on a mirror, with no reflection at its front, absorbs 1.7 by direct transitions. With only the radiative loss of a perfect absorber with that gap, a film's efficiency would be 3.6%. With so indirect a gap a real film also absorbs with a phonon's help, as silicon does, and could be far more efficient.", "Without the coupling, by the same functional and shift, absorption would reach 1 per μm at 4.00 eV, which is 0.35 eV above its band gap of 3.65 eV; the index at 589 nm would be 2.07; the Abbe number would be 14.2; a film's efficiency would be 0.0%."]}, "run_times": {"this_property": ["r²SCAN single point, 2 runs (9 atoms): 11 s (4×4×4 k-mesh) and 13 s (5×5×5 k-mesh) on 4 vCPUs (Intel Xeon).", "r²SCAN single point with band energies, 2 runs (9 atoms, 4×4×4 k-mesh): 13 s (bands at 54 k-points) and 18 s (bands at 29 k-points) on 4 vCPUs.", "HSE06 single point with band energies (9 atoms, 16 k-points, bands at 2 k-points): 15 s on 16 vCPUs (Intel Xeon).", "r²SCAN+SOC single point with band energies (9 atoms, 4×4×4 k-mesh, with a search for the band edges over many further k-points): 62 s on 16 vCPUs (Intel Xeon).", "r²SCAN+SOC single point with independent-particle optics (9 atoms, 5×5×5 k-mesh, 15×15×15 k-mesh for the optics, 100 empty bands): 32 min on 16 vCPUs (Intel Xeon).", "r²SCAN single point with independent-particle optics (9 atoms, 5×5×5 k-mesh, 15×15×15 k-mesh for the optics, 50 empty bands): 3.0 min on 16 vCPUs (Intel Xeon).", "r²SCAN single point with independent-particle optics (9 atoms, 4×4×4 k-mesh, 50 empty bands, k·p interpolation between the k-points): 50 s on 4 vCPUs (AMD EPYC).", "Together these used 9.8 vCPU-hours."]}}